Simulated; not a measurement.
{"formula": "(C6H10N2)(ClO4)2", "space_group": "P-1", "property": "effective masses", "method": {"name": "r²SCAN+rVV10 without spin–orbit coupling or phonons, as the bare bands' conductivity masses, averaged over each edge's carriers at 300 K", "program": "The DFT code and BoltzTraP2 26.3.1"}, "notes": ["A carrier's mass is the harmonic mean over directions.", "The distance to the next band is the least at one k-point, among the states within 0.1 eV of the edge.", "Values are capped at 50 mₑ. A heavier mass is only rough, and the interpolation's noise can make it far too light.", "Coordinates of k are in the reciprocal axes of the conventional cell.", "The remaining notes are on the crystal's structure and ground state.", "In a crystal of molecules, the gap in r²SCAN+rVV10 was typically 35 to 45% narrower than by G₀W₀ in our tests."], "values": {"electron_mass_mₑ": 4.6, "electron_masses_by_direction_mₑ": {"along a": 1.7, "at 19° from b": 19, "at 5° from the normal to the ab plane": "over 50"}, "electron_density_of_states_mass_mₑ": 7.3, "effective_density_of_conduction_states_at_300_K_per_cm3": 4.9e+20, "conduction_bottom_at": "zone-boundary point k = (0.5, 0, 0)", "distance_to_the_next_conduction_band_eV": 0.24, "hole_mass_mₑ": 3.9, "hole_masses_by_direction_mₑ": {"at 2° from a": 1.5, "at 8° from [111]": 12, "at 13° from [01−1]": "over 50"}, "hole_density_of_states_mass_mₑ": 5.8, "effective_density_of_valence_states_at_300_K_per_cm3": 3.5e+20, "valence_top_at": "zone-boundary point k = (−0.5, 0.5, 0.5)", "distance_to_the_next_valence_band_eV": 0.11}, "structure": {"cell": {"a": 5.017, "b": 7.108, "c": 8.581, "alpha": 104.02, "beta": 102.3, "gamma": 108.97}, "sites": [["C", "2i", 0.1113, 0.2081, 0.1091], ["C", "2i", 0.14, 0.8655, 0.0309], ["C", "2i", 0.2463, 0.0725, 0.1377], ["H", "2i", 0.1993, 0.3695, 0.1942], ["H", "2i", 0.2467, 0.7613, 0.0567], ["H", "2i", 0.3279, 0.7183, 0.7168], ["H", "2i", 0.4138, 0.9606, 0.6991], ["H", "2i", 0.4511, 0.2036, 0.3953], ["O", "2i", 0.1579, 0.8608, 0.4081], ["O", "2i", 0.1644, 0.4835, 0.7783], ["O", "2i", 0.2506, 0.3427, 0.5244], ["O", "2i", 0.3329, 0.2074, 0.7499], ["N", "2i", 0.5064, 0.153, 0.2881], ["Cl", "2i", 0.1466, 0.291, 0.6607]], "relaxed_in": "r²SCAN+rVV10", "starting_structure": "a measured one from the Crystallography Open Database"}, "ground_state": {"method": "r²SCAN+rVV10", "program": "dft", "energy_above_hull_meV_per_atom": 717, "magnetic_order": "none"}, "notes_on_the_results": {"notes": ["Electrons, whose edge lies at the zone-boundary point k = (0.5, 0, 0): 1.71 mₑ along a, 19.2 at 19° from b and 68 at 5° from the normal to the ab plane, with a harmonic mean of 4.59. Their density-of-states mass, with all bands and valleys, is 7.29 mₑ. At the edge's own wavevector, the next band lies 0.46 eV higher. Among the states within 0.1 eV of the edge, that vertical distance falls to about 0.24 eV.", "Holes, whose edge lies at the zone-boundary point k = (−0.5, 0.5, 0.5): 1.49 mₑ at 2° from a, 12.4 at 8° from [111] and 92 at 13° from [01−1], with a harmonic mean of 3.92. Their density-of-states mass, with all bands and valleys, is 5.77 mₑ. At the edge's own wavevector, the next band lies 0.26 eV lower. Among the states within 0.1 eV of the edge, that vertical distance falls to about 0.11 eV."], "on_the_method": {"known_error": "We have no test on crystals of molecules or on bands as narrow as its electrons' and holes', whose masses depend strongly on the functional, and whose real carriers often hop as small polarons."}}, "run_times": {"this_property": ["r²SCAN+rVV10 single point with band energies, 6 runs (28 atoms, 48 k-points): from 7 s (bands at 7 k-points) to 16 s (bands at 320 k-points) on 16 vCPUs, summing to 72 s.", "BoltzTraP2, band interpolation and Boltzmann transport (28 atoms, 5 bands, 399 irreducible k-points): 9 s on 4 vCPUs (AMD EPYC).", "Together these used 20 vCPU-minutes."]}}